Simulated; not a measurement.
{"formula": "Na3Mg2NpSe6", "space_group": "C2/m", "property": "relaxed structure and formation energy", "method": {"name": "r²SCAN", "program": "dft", "known_error": "On compounds of Pa to Cm in our tests, with or without rVV10, it missed over 50 measured formation enthalpies by 0.07 to 0.08 eV per atom and 147 volumes by 2.2% on average. Its competing phases and elements may have used any of our builds."}, "notes": ["A learned potential took the relaxation's first steps, and DFT finished it. No distortion of lower symmetry was looked for, except any that an order of spins or orbitals brings, so the crystal may be unstable against one.", "The values with spin–orbit coupling rest on a further run, with no atom moved and the spins started along c. All the others leave it out. With Pa to Cm we haven't tested the coupling's effect on the formation energy against measurement, and it can differ much between functionals and between programs.", "In our tests the cohesive energies of Th to Cm missed by up to 1 eV per atom.", "A label such as Na1 counts that element's sites, in the structure's order.", "The formation energy is relative to bcc Na, hcp Mg, α-Np and trigonal Se.", "Our list of phases has no other structure of this formula, so none was compared.", "A partly filled 5f shell has several states in r²SCAN, and a calculation can end in one that is up to 0.1 eV per atom above the lowest, with another gap and another ranking of the magnetic orders.", "The moments on neptunium are the spins alone, without the orbital moment, which opposes the spin and is usually as large or larger. The real moments on neptunium, and their order, may be quite different, or they may vanish.", "Neptunium has no stable isotope, so this crystal is radioactive.", "r²SCAN can choose the wrong magnetic order, or give one to a crystal that really has none."], "values": {"formation_energy_eV_per_atom": -1.428, "energy_above_hull_meV_per_atom": 32, "cohesive_energy_eV_per_atom": 3.61, "band_gap_eV": 0.75, "gap_is_direct": true, "least_direct_gap_eV": 0.75, "density_g_per_cm3": 4.84, "volume_Å3_per_atom": 23.71, "magnetic_order": "antiferromagnetic", "kind_of_order_is_decided_in_this_method": true, "net_moment_μB_per_formula_unit": 0.0, "formation_energy_with_spin_orbit_eV_per_atom": -1.434, "band_gap_with_spin_orbit_eV": 0.71, "dimensions_of_bonding": 3, "is_polar": false, "nearest_neighbours_Å": {"Np–Se": 2.76, "Mg–Se": 2.77, "Na–Se": 2.99}, "neighbours": {"Na1": "6 Se (4 at 2.99 and 2 at 3.00 Å) [NaSe₆ octahedron, angles 83 to 97°]", "Na2": "6 Se at 2.99 Å [NaSe₆ octahedron, angles 83 to 97°]", "Mg": "6 Se at 2.77 Å [MgSe₆ octahedron]", "Np": "6 Se (2 at 2.76 and 4 at 2.77 Å) [NpSe₆ octahedron]", "Se1": "1 Np at 2.76 Å, 2 Mg at 2.77 Å and 3 Na (2 at 2.99 and 1 at 3.00 Å)", "Se2": "1 Np at 2.77 Å, 2 Mg at 2.77 Å and 3 Na at 2.99 Å"}, "shortest_distances_of_other_pairs_Å": {"Na–Na": 3.97, "Mg–Np": 3.97, "Mg–Mg": 3.97}, "lowest_mixture_of_other_formulas": [{"formula": "Na2NpSe3", "space_group": "C2/m", "share_of_atoms": 0.5, "formation_energy_eV_per_atom": -1.603, "structure_is_from": "Alexandria"}, {"formula": "MgSe", "space_group": "P6_3mc", "share_of_atoms": 0.222, "formation_energy_eV_per_atom": -1.473, "structure_is_from": "the Materials Project"}, {"formula": "Na2Mg2Se3", "space_group": "C2/c", "share_of_atoms": 0.194, "formation_energy_eV_per_atom": -1.409, "structure_is_from": "Alexandria"}, {"formula": "NaSe2", "space_group": "I-42d", "share_of_atoms": 0.083, "formation_energy_eV_per_atom": -0.685, "structure_is_from": "the Materials Project"}], "energy_above_that_mixture_meV_per_atom": 32}, "structure": {"cell": {"a": 6.878, "b": 11.912, "c": 7.313, "beta": 108.26}, "sites": [["Na", "2a", 0, 0, 0], ["Na", "4g", 0, 0.3335, 0], ["Mg", "4h", 0, 0.1667, 0.5], ["Np", "2d", 0, 0.5, 0.5], ["Se", "4i", 0.2415, 0, 0.7228], ["Se", "8j", 0.2409, 0.3335, 0.7237]], "relaxed_in": "r²SCAN", "before_relaxation": {"source": "a calculated one from the Alexandria database", "space_group": "C2/m", "cell": {"a": 6.924, "b": 11.999, "c": 7.356, "beta": 108.27}, "sites": [["Na", "2a", 0, 0, 0], ["Na", "4g", 0, 0.3333, 0], ["Mg", "4h", 0, 0.167, 0.5], ["Np", "2d", 0, 0.5, 0.5], ["Se", "4i", 0.2412, 0, 0.7203], ["Se", "8j", 0.2399, 0.3338, 0.7215]]}}, "notes_on_the_results": {"notes": ["The hull is built from a list of measured and predicted phases of these elements, in the same method. Most of those were relaxed by a learned potential and then loosely by DFT, which in a few left the potential's cell as it was. Where a further search of such a phase's structure and magnetic order ended lower and lowers the hull, that result counts.", "Through its 6 Se, each Na shares edges with 6 Na, 4 Mg and 2 Np, and corners with 4 Mg and 2 Np. Through its 6 Se, Mg shares edges with 6 Na, 3 Mg and 3 Np, and corners with 6 Na. Through its 6 Se, Np shares edges with 6 Na and 6 Mg, and corners with 6 Na.", "The MgSe in the mixture lies 11 meV per atom below a measured form, which is in space group Fm-3m (COD 9008673).", "Its gap is called direct or indirect in the zone of the magnetic cell, which is twice as large as the crystal's primitive cell and folds its bands. r²SCAN puts the filled 5f levels of neptunium too high and the empty ones too low, so the real gap may be much wider than r²SCAN's."]}, "run_times": {"relaxation_and_ground_state": ["The learned potential PET-OMat, first guess at the structure, which DFT may not use (12 atoms): 10 s on 4 vCPUs (AMD EPYC).", "r²SCAN single point, 3 runs (12 atoms): from 39 s (32 k-points, spin-polarised) to 4.1 min (80 k-points, spin-polarised, light settings) on 4 vCPUs, summing to 5.5 min.", "r²SCAN single point, 11 runs (spin-polarised): from 21 s (24 atoms, 45 k-points, light settings) to 11 min (12 atoms, 192 k-points) on 16 vCPUs, summing to 29 min.", "r²SCAN relaxation (12 atoms, 84 k-points, spin-polarised, 5 steps): 88 s on 16 vCPUs (AMD EPYC).", "r²SCAN single point with band energies, 3 runs (24 atoms, spin-polarised): from 5.8 min (24 k-points, bands at 13 k-points) to 14 min (80 k-points, bands at 17 k-points) on 16 vCPUs, summing to 27 min.", "r²SCAN+SOC single point with band energies (24 atoms, 24 k-points, bands at 13 k-points): 17 min on 16 vCPUs (Intel Xeon).", "Together these used 20 vCPU-hours."]}}